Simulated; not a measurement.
{"formula": "RbVS2", "space_group": "C2/c", "property": "band gap", "method": {"name": "HSE06, without phonons or spin–orbit coupling", "program": "dft", "known_error": "In our tests on 44 magnetic insulators of 3d metals, HSE06 missed the measured gap, mostly an edge of absorption, by 0.7 eV on average, and was usually too wide."}, "notes": ["Whether the gap is direct is judged in the zone of the magnetic cell, which is twice as large as the crystal's primitive cell and folds its bands.", "HSE06 can open a false gap in a magnetic chalcogenide, pnictide or intermetallic compound of V, Cr, Fe, Co or Ni that is really a metal, or make a real gap far too wide: in one of our tests three times the measured one.", "The remaining notes are on the crystal's structure and ground state.", "r²SCAN+rVV10 can choose the wrong magnetic order, or give one to a crystal that really has none."], "values": {"band_gap_eV": 2.0, "gap_type": "indirect, but nearly direct", "least_direct_gap_eV": 2.02}, "structure": {"cell": {"a": 13.085, "b": 5.701, "c": 13.348, "beta": 118.95}, "sites": [["Rb", "8f", 0.1817, 0.1126, 0.1025], ["V", "4e", 0, 0.3597, 0.25], ["V", "4e", 0, 0.8737, 0.25], ["S", "8f", 0.0365, 0.379, 0.643], ["S", "8f", 0.1524, 0.1133, 0.3508]], "relaxed_in": "r²SCAN+rVV10", "starting_structure": "a guess, made by putting other elements into another crystal's structure, and relaxing or resizing it with learned potentials"}, "ground_state": {"method": "r²SCAN+rVV10", "program": "dft", "energy_above_hull_meV_per_atom": 73, "band_gap_eV": 0.64, "magnetic_order": "antiferromagnetic"}, "notes_on_the_results": {"notes": ["The remaining notes are on the crystal's structure and ground state.", "The crystal's relaxation began in space group Fddd with 16 atoms in the primitive cell, and didn't keep that symmetry."]}, "run_times": {"this_property": ["HSE06 single point with band energies (32 atoms, 6 k-points, bands at 8 k-points, spin-polarised): 2.1 min on 32 vCPUs (Intel Xeon)."]}}